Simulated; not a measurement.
{"formula": "AgCm2Cl8", "space_group": "C2/m", "property": "refractive index and optical absorption", "method": {"name": "r²SCAN+rVV10 by independent particles, moved to HSE06's gap, without excitons, local fields, phonons or spin–orbit coupling", "program": "dft", "known_error": "We have no test on magnets, and in our tests on 54 other crystals with direct gaps over 1.2 eV, it missed the refractive index measured below the gap by 3% on average."}, "notes": ["In a magnet one shift for all transitions is crude, and those within an ion's own shell, which colour many such crystals, are missing. With Cm, spin–orbit coupling could lower the edge by anything from almost nothing to about 1.2 eV, and no value from this spectrum is corrected for that. If p, d or f levels of Cm form a band edge, spin–orbit coupling mixes them, which can brighten a weak or forbidden transition, though not one that parity forbids, and can shrink the spread between polarisations. r²SCAN+rVV10 misplaces the f levels of Cm, so the transitions from or to them are unreliable.", "The onsets share the error of HSE06's gap. We have no test on such magnets, and in our tests on four magnetic dioxides of actinides HSE06 missed the measured gap by 0.3 eV on average.", "Coordinates of k are in the reciprocal axes of the conventional cell.", "The remaining notes are on the crystal's structure and ground state.", "Nearly all the compounds of Cm from which the hull is built are copies of like elements' compounds, so a missing competing phase is likelier than usual.", "Without a U, the gap in r²SCAN+rVV10 of a compound with moments on an open d shell can be several times too narrow.", "r²SCAN+rVV10 can choose the wrong magnetic order, or give one to a crystal that really has none."], "caution": "The crystal's structure or ground state is in some doubt; see the notes after the results.", "values": {"refractive_index_at_long_wavelengths": 2.25, "electronic_permittivity": 5.06, "refractive_index_at_589_nm": 2.2, "refractive_index_at_589_nm_by_polarisation": {"along b": 2.31, "nearly perpendicular to the bc plane": 1.93, "at 8° from c": 2.6}, "birefringence_at_long_wavelengths": 0.524, "birefringence_at_589_nm": 0.673, "abbe_number": null, "onset_of_direct_absorption_at_1_per_μm_eV": 1.63, "onset_above_band_gap_eV": 0.4, "onset_of_direct_absorption_at_10_per_μm_eV": 1.78, "direct_absorption_at_589_nm_per_μm": 18, "efficiency_of_an_ideal_solar_cell_0.5_μm_thick_by_direct_absorption_percent": 20.8}, "structure": {"cell": {"a": 17.625, "b": 3.914, "c": 7.699, "beta": 80.58}, "sites": [["Ag", "2a", 0, 0, 0], ["Cm", "4i", 0.3138, 0, 0.7191], ["Cl", "4i", 0.097, 0, 0.4554], ["Cl", "4i", 0.1728, 0, 0.0199], ["Cl", "4i", 0.2937, 0, 0.3376], ["Cl", "4i", 0.4853, 0, 0.8028]], "relaxed_in": "r²SCAN+rVV10", "starting_structure": "a guess, made by putting other elements into another crystal's structure, with its cell estimated from like compounds, by learned potentials and a fit to DFT's volumes"}, "ground_state": {"method": "r²SCAN+rVV10", "program": "dft", "energy_above_hull_meV_per_atom": 29, "magnetic_order": "ferrimagnetic"}, "notes_on_the_results": {"notes": ["Every transition is moved up by 0.75 eV, which makes the least direct gap 1.63 eV, as in HSE06. The band gap in HSE06 is 1.23 eV, and without a phonon or the flip of a spin nothing is absorbed between the two.", "The transition across r²SCAN+rVV10's least direct gap, at a point near k = (0.02, 0.39, −0.47), is weak: its Kane energy 2|p|²/m is 0.04 eV, as a mean over polarisations. No transition at that point up to 3.0 eV higher has a mean Kane energy of 1 eV.", "Some polarisation reaches 1 per μm at 1.63 eV, and at 1.83 eV all of them do, a spread of 0.21 eV. The first polarisation lies at 16° from c and the last at 45° from a, 71° apart.", "Up to 9 eV, the mean ε₂, smoothed by 0.1 eV, has peaks of 4.3 at 2.0 eV and 5.7 at 8.4 eV.", "Light of 589 nm lies above the direct gap, so the index there is the real part of a complex one, which we haven't tested and which can change fast with the wavelength. The mean index doesn't rise from 656 nm to 486, where it is 2.55 and 1.89, so it has no Abbe number.", "Sunlight (AM1.5G) offers 38.7 mA/cm² above the band gap of 1.23 eV, of which a film 500 nm thick on a mirror, with no reflection at its front, absorbs 24.6 by direct transitions. With only the radiative loss of a perfect absorber with that gap, a film's efficiency would be 20.8%.", "The remaining notes are on the crystal's structure and ground state.", "The crystal's relaxation moved far from the starting structure.", "The crystal's strongest bonds, judged by their lengths, formed layers before its relaxation, and now form a three-dimensional network."]}, "run_times": {"this_property": ["HSE06 single point with band energies (11 atoms, 36 k-points, bands at 7 k-points, spin-polarised): 4.9 min on 16 vCPUs (Intel Xeon).", "r²SCAN+rVV10 single point with independent-particle optics, 2 runs (11 atoms, 150 k-points, spin-polarised): 59 s (1 k-point for the optics, 41 empty bands) and 8.8 min (73 empty bands, k·p interpolation between the k-points) on 16 vCPUs (Intel Xeon).", "Together these used 3.9 vCPU-hours."]}}